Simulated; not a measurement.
{"formula": "Sm", "space_group": "R-3m", "property": "relaxed structure and ground state", "method": {"name": "RPBE", "program": "our DFT code", "in_general": "The crystal is relaxed with density functional theory in our DFT code, a plane-wave PAW code, using RPBE, a GGA functional, with spin. DFT starts from a learned potential's guess (PET-MAD or PET-OMat) where that lies near the starting structure, and from the starting structure too where the guess goes far. A few collinear magnetic orders are tried wherever a moment survives, and the relaxation keeps the starting symmetry unless such an order lowers it. All this is at 0 K, for perfectly ordered crystals, without zero-point energy, spin–orbit coupling, a Hubbard U or long-range dispersion forces.", "caveats": ["Holding 4f in the core can leave false steps in formation energy against La and Lu, which keep it in the valence. We haven't measured them in RPBE. A frozen 4f shell overstates the lanthanides' contraction. In our r²SCAN tests against measured cells, insulators' volumes were typically 2% too large with Pr or Nd and 1 to 2% too small with Dy to Tm, against 0.5% too large with Y, La or Lu.", "Our PAW files hold the 4f electrons of Sm in the core, as those of a trivalent ion, so its 4f moments and levels are left out unless a method treats that shell by name."]}, "notes": ["Sm is calculated as trivalent, with its 4f electrons held in the core, so their moment and levels are left out. Its PAW file is pslibrary's, regenerated by Quantum ESPRESSO 7.5's atomic code with an added f projector that was set by agreement with VASP.", "Holding 4f in the core can leave false steps in formation energy against La and Lu, which keep it in the valence. We haven't measured them in RPBE. A frozen 4f shell overstates the lanthanides' contraction. In our r²SCAN tests against measured cells, insulators' volumes were typically 2% too large with Pr or Nd and 1 to 2% too small with Dy to Tm, against 0.5% too large with Y, La or Lu."], "values": {"volume_Å3_per_atom": 35.51, "density_g_per_cm3": 7.03, "formation_energy_eV_per_atom": 0.0, "band_gap_eV": 0.0, "magnetic_order_without_4f_moments": "none"}, "structure": {"cell": {"a": 3.715, "c": 26.741}, "sites": [["Sm", "3a", 0, 0, 0], ["Sm", "6c", 0, 0, 0.2223]], "relaxed_in": "RPBE", "starting_structure": "a measured one from the Crystallography Open Database", "before_relaxation": {"space_group": "R-3m", "cell": {"a": 3.621, "c": 26.249}, "sites": [["Sm", "3a", 0, 0, 0], ["Sm", "6c", 0, 0, 0.2222]]}}, "measured": ["Measured at an unlisted temperature: a = 3.621 Å and c = 26.249 Å (Daane et al., Acta Crystallographica, 1954; COD 9014498). The relaxed volume is 7.2% larger. In the measured cell, the relaxed fractional coordinates put every atom within 0.01 Å of its measured place."], "notes_on_the_results": {"notes": ["Relaxed Sm: space group R-3m, 3 atoms in the primitive cell, 35.51 Å³ per atom, 7.03 g/cm³", "Neighbours: Sm1 has 12 Sm (6 at 3.66 and 6 at 3.71 Å) [cuboctahedron]. Sm2 has 12 Sm (3 at 3.66, 3 at 3.67 and 6 at 3.71 Å) [anticuboctahedron].", "Formation energy: 0.000 eV per atom, from rhombohedral Sm (space group R-3m).", "Magnetism: no moments. No lower state came from starting with parallel or opposed spins. Sm's 4f moment is left out, since its 4f electrons are held in the core.", "Band gap (RPBE): none, so it is a metal. The density of states at the Fermi level, averaged over about 0.1 eV, is 1.39 per eV per atom."]}, "run_times": {"this_calculation": ["Our DFT code, RPBE single point, 8 runs: from 2 s (3 atoms, 392 k-points, light settings) to 31 s (3 atoms, 432 k-points, spin-polarised, light settings) on 4 vCPUs, summing to 1.8 min.", "Our DFT code, RPBE relaxation, 2 runs (3 atoms, 432 k-points): 5 s (3 steps) and 26 s (6 steps) on 4 vCPUs.", "Our DFT code, RPBE relaxation (3 atoms, 2,700 k-points, 4 steps): 19 s on 16 vCPUs (Intel Xeon).", "Our DFT code, RPBE single point with band energies (3 atoms, 512 k-points, bands at 267 k-points): 7 s on 4 vCPUs (AMD EPYC).", "Together these used 15 vCPU-minutes."]}}